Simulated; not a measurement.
{"formula": "Ba2NpSe4", "space_group": "Pbam", "property": "band gap", "method": {"name": "HSE06, without phonons or spin–orbit coupling", "program": "dft", "known_error": "We have no test on such magnets, and in our tests on four magnetic dioxides of actinides HSE06 missed the measured gap by 0.3 eV on average."}, "notes": ["The least direct gap is taken within one spin.", "HSE06's band edges were sought on its k-mesh, at points where the ground state's bands lie at or near their edges, and where its own levels pointed to a narrower gap. So a place that symmetry doesn't fix is usually taken from those bands, and is only rough.", "HSE06 with spin–orbit coupling isn't set up here for magnets.", "Spin–orbit coupling, which is left out, splits a partly filled f shell, and may change this gap markedly.", "Coordinates of k are in the reciprocal axes of the conventional cell.", "The remaining notes are on the crystal's structure and ground state.", "A partly filled 5f shell has several states in r²SCAN, and a calculation can end in one that is up to 0.1 eV per atom above the lowest, with another gap and another ranking of the magnetic orders.", "The ground state's moments on neptunium are the spins alone, without the orbital moments that spin–orbit coupling brings. The real moments on neptunium, and their order, may be quite different, or they may vanish.", "r²SCAN puts the filled 5f levels of neptunium too high and the empty ones too low, so the real gap may be much wider than r²SCAN's.", "r²SCAN+rVV10 can choose the wrong magnetic order, or give one to a crystal that really has none."], "caution": "The crystal's structure or ground state is in some doubt; see the notes after the results.", "values": {"band_gap_eV": 1.95, "gap_type": "between opposite spins", "valence_top_at": "Γ", "conduction_bottom_at": "zone-boundary point k = (0, 0, 0.5)", "least_direct_gap_eV": 2.06, "least_direct_gap_at": "near k = (0.16, 0.11, 0.5)", "band_gap_with_spin_orbit_eV": null}, "structure": {"cell": {"a": 8.039, "b": 12.78, "c": 4.469}, "sites": [["Ba", "4g", 0.083, 0.3199, 0], ["Np", "2b", 0, 0, 0.5], ["Se", "4g", 0.2176, 0.0524, 0], ["Se", "4h", 0.1316, 0.8003, 0.5]], "relaxed_in": "r²SCAN+rVV10", "starting_structure": "a calculated one from the Alexandria database"}, "ground_state": {"method": "r²SCAN+rVV10", "program": "dft", "energy_above_hull_meV_per_atom": 8, "band_gap_eV": 1.07, "magnetic_order": "ferromagnetic", "kind_of_order_is_decided_in_this_method": false}, "notes_on_the_results": {"notes": ["The valence top is in the minority spin, and the conduction bottom in the other.", "The remaining notes are on the crystal's structure and ground state.", "The magnetic order is undecided, since the states that were compared may fill their orbitals differently."]}, "run_times": {"this_property": ["HSE06 single point with band energies, 2 runs (14 atoms, 20 k-points, bands at 8 k-points, spin-polarised): 5.9 to 17 min each on 16 vCPUs.", "PBEsol+U single point, 2 runs (14 atoms, 6 k-points, spin-polarised): 26 to 74 s each on 4 vCPUs (Intel Xeon).", "PBEsol+U search for the lowest filling of the orbitals (14 atoms, 6 k-points, spin-polarised, light settings): 6.9 min on 4 vCPUs (Intel Xeon).", "Together these used 6.7 vCPU-hours."]}}